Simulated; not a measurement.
{"formula": "Mg3Pd4Al7", "space_group": "C2/m", "property": "electric field gradients and quadrupole couplings", "method": {"name": "r²SCAN", "program": "our DFT code", "known_error": "In our tests on 74 crystals, 83 quadrupole couplings of various elements lay typically 10% from the measured ones, and within 25% four times in five, though small ones can be far off."}, "notes": ["The gradients are for atoms at rest. Vzz is the tensor's principal value of largest size. A coupling is the size of eQVzz/h, for the isotope's tabulated quadrupole moment Q (Stone, IAEA, INDC(NDS)-0833, 2021). A site's number counts its element's sites in the structure's order."], "caution": "Some of these results are doubtful; see the notes after them.", "values": {"sites": {"Mg1": {"Vzz_1e21_V_per_m2": -1.48, "asymmetry": 0.04, "isotope": "25Mg", "quadrupole_coupling_size_MHz": 7.1, "highest_NQR_line_MHz": 2.13}, "Mg2": {"Vzz_1e21_V_per_m2": 1.75, "asymmetry": 0.07, "isotope": "25Mg", "quadrupole_coupling_size_MHz": 8.41, "highest_NQR_line_MHz": 2.52}, "Pd1": {"Vzz_1e21_V_per_m2": 6.14, "asymmetry": 0.39, "isotope": "105Pd", "quadrupole_coupling_size_MHz": 97.9, "highest_NQR_line_MHz": 28.6}, "Pd2": {"Vzz_1e21_V_per_m2": 1.35, "asymmetry": 0.2, "isotope": "105Pd", "quadrupole_coupling_size_MHz": 21.5, "highest_NQR_line_MHz": 6.4}, "Al1": {"Vzz_1e21_V_per_m2": -2.23, "asymmetry": 0.29, "Vzz_axis": "at 14° to its shortest bond (to Pd)", "isotope": "27Al", "quadrupole_coupling_size_MHz": 7.92, "highest_NQR_line_MHz": 2.34}, "Al2": {"Vzz_1e21_V_per_m2": 2.02, "asymmetry": 0.2, "Vzz_axis": "at 87° to its shortest bond (to Pd)", "isotope": "27Al", "quadrupole_coupling_size_MHz": 7.16, "highest_NQR_line_MHz": 2.13}, "Al3": {"Vzz_1e21_V_per_m2": -1.44, "asymmetry": 0.6, "Vzz_axis": "at 42° to its shortest bond (to Pd)", "isotope": "27Al", "quadrupole_coupling_size_MHz": 5.12, "highest_NQR_line_MHz": 1.45}, "Al4": {"Vzz_1e21_V_per_m2": 2.66, "asymmetry": 0.49, "Vzz_axis": "at 70° to its shortest bond (to Pd)", "isotope": "27Al", "quadrupole_coupling_size_MHz": 9.44, "highest_NQR_line_MHz": 2.71}}}, "structure": {"cell": {"a": 14.317, "b": 4.134, "c": 9.225, "beta": 119.53}, "sites": [["Mg", "2a", 0, 0, 0], ["Mg", "4i", 0.3172, 0, 0.3153], ["Pd", "4i", 0.114, 0, 0.8153], ["Pd", "4i", 0.3194, 0, 0.7177], ["Al", "2c", 0, 0, 0.5], ["Al", "4i", 0.1573, 0, 0.4155], ["Al", "4i", 0.318, 0, 0.9877], ["Al", "4i", 0.4918, 0, 0.7142]], "relaxed_in": "r²SCAN", "starting_structure": "a calculated one from the Alexandria database"}, "ground_state": {"method": "r²SCAN", "program": "our DFT code", "energy_above_hull_meV_per_atom": 91, "magnetic_order": "none"}, "notes_on_the_results": {"notes": ["By Löwdin's projections, Al1's p orbital along the axis of Vzz holds 0.88 electrons, and the two across it 0.82 each on average; Al2's p orbital along the axis of Vzz holds 0.70 electrons, and the two across it 0.87 each on average; Al4's p orbital along the axis of Vzz holds 0.79 electrons, and the two across it 0.85 each on average. These counts move charge from anions to cations, so they compare only between sites with like neighbours, and to about 0.03 electron. In our tests an imbalance of under 0.2 electron followed the gradient poorly.", "The gradient at Pd1 and Pd2 is what is left of large parts that cancel. In our repeats of gradients over 0.3 × 10²¹ V/m² that passed our other checks, our DFT code's and VASP's sizes differed by over a quarter at 3 of 36 sites of Pd and 12 of 55 of Pt.", "At Mg1, Mg2, Pd1 and Pd2, a coarser mesh of k-points may change the gradient by up to a quarter, or by 0.04 × 10²¹ V/m² where it is small."]}, "run_times": {"this_property": ["Our DFT code, r²SCAN single point with electric field gradients, 2 runs (14 atoms): 15 s (400 k-points) and 20 s (864 k-points) on 16 vCPUs.", "Our DFT code, r²SCAN single point (14 atoms, 400 k-points): 13 s on 16 vCPUs (AMD EPYC).", "Together these used 13 vCPU-minutes."]}}